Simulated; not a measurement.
{"formula": "Mn3Al2Si3O12", "space_group": "Ia-3d", "property": "lattice thermal conductivity", "of": {"temperature_K": 600}, "method": {"name": "the phonons' Boltzmann equation with three-phonon, four-phonon and isotope scattering but none by spins, and wave-like tunnelling between branches, on forces from r²SCAN+U", "program": "The DFT code, phono3py 4.13 and FourPhonon 1.3, with our own scripts for the force constants", "known_error": "In our test of r²SCAN near 300 K on 7 crystals with such strongly damped phonons, it was typically a factor of 1.4 from the measured value, and mostly too low. None of those was a metal or a magnet, or held hydrogen."}, "notes": ["The conductivity is a mean over directions, for the perfect lattice as it is at 0 K, whether or not that survives to this temperature.", "The force constants were fitted to the forces in 18 randomly displaced supercells, with Born charges found by perturbation theory with PBEsol+U, on the crystal as relaxed in that, with a U of 3.9 eV on Mn.", "The strongest bonds set the cubic forces' share, which says little of a loosely held atom.", "The carriers' medians are weighted by the heat that each mode carries, and that of the free path needn't be the product of the other two. These medians follow whichever modes still carry the heat, so more scattering can raise them.", "Branches are counted from the lowest at each wavevector.", "The phonons' mesh has 125 wavevectors, and a listed mode's share of the heat is that of all its equivalent wavevectors together. The modes nearest Γ also stand for the longer waves that the mesh misses, so their shares, and those of the lowest frequencies, depend on the mesh.", "Tunnelling between branches is in the conductivity, and is left out of the shares of the heat and of the medians.", "The grains' walls are taken to scatter every phonon.", "The heat capacity and the diffusivity too are the vibrations' alone.", "Wavevectors q are in the reciprocal axes of the conventional cell.", "The remaining notes are on the crystal's structure and ground state.", "In our tests on oxides of divalent Mn or Ni, the gap in r²SCAN with a U was mostly too narrow, by up to 1.8 eV.", "r²SCAN+U can choose the wrong magnetic order, or give one to a crystal that really has none."], "caution": "Some of these results are doubtful; see the notes after them.", "values": {"conductivity_W_per_m_K": 3.0, "isotopically_pure_conductivity_W_per_m_K": 3.0, "conductivity_in_100_nm_grains_W_per_m_K": 2.8, "frequency_below_which_heat_is_carried_in_100_nm_grains_cm-1": {"50%": 72, "90%": 451}, "percent_of_heat_by_the_lowest_three_branches_in_100_nm_grains": 61, "lattice_thermal_diffusivity_mm2_per_s": 0.81, "isochoric_heat_capacity_MJ_per_m3_K": 3.73, "heat_carriers": {"median_free_path_nm": 15, "median_speed_km_per_s": 4.0, "median_lifetime_ps": 3.2, "percent_of_heat_capacity_that_carries_half_the_heat": 0.27}, "frequency_below_which_heat_is_carried_cm-1": {"50%": 66, "90%": 412}, "percent_of_heat_by_frequency_cm-1": {"0 to 100": 68, "100 to 200": 9, "200 to 300": 6, "300 to 400": 6, "400 to 500": 4, "500 to 600": 4, "over 600": 3}, "percent_of_heat_by_branch": {"1": 25, "2": 20, "3": 23, "4": 1, "5": 0, "6": 0, "7 to 240": 31}, "modes_that_carry_the_most_heat": [{"branch": 3, "at": "q = (1/5, 1/5, 0)", "equivalent_wavevectors": 12, "frequency_cm-1": 67, "speed_km_per_s": 7.8, "lifetime_ps": 4.9, "percent_of_heat": 19.5}, {"branch": 1, "at": "q = (1/5, 1/5, 0)", "equivalent_wavevectors": 12, "frequency_cm-1": 38, "speed_km_per_s": 4.5, "lifetime_ps": 9.8, "percent_of_heat": 13.0}, {"branch": 2, "at": "q = (1/5, 1/5, 0)", "equivalent_wavevectors": 12, "frequency_cm-1": 38, "speed_km_per_s": 4.5, "lifetime_ps": 6.4, "percent_of_heat": 8.7}, {"branch": 1, "at": "q = (2/5, 1/5, 1/5)", "equivalent_wavevectors": 24, "frequency_cm-1": 64, "speed_km_per_s": 4.0, "lifetime_ps": 3.7, "percent_of_heat": 5.7}, {"branch": 2, "at": "q = (2/5, 1/5, 1/5)", "equivalent_wavevectors": 24, "frequency_cm-1": 64, "speed_km_per_s": 4.0, "lifetime_ps": 2.7, "percent_of_heat": 4.2}, {"branch": 2, "at": "q = (2/5, 0, 0)", "equivalent_wavevectors": 6, "frequency_cm-1": 52, "speed_km_per_s": 4.2, "lifetime_ps": 6.3, "percent_of_heat": 3.0}, {"branch": 1, "at": "q = (2/5, 0, 0)", "equivalent_wavevectors": 6, "frequency_cm-1": 52, "speed_km_per_s": 4.2, "lifetime_ps": 6.3, "percent_of_heat": 3.0}, {"branch": 3, "at": "q = (2/5, 0, 0)", "equivalent_wavevectors": 6, "frequency_cm-1": 93, "speed_km_per_s": 6.8, "lifetime_ps": 2.1, "percent_of_heat": 2.7}], "heat_capacity_weighted_anharmonic_linewidth_percent_of_frequency": 5.1, "cubic_forces_at_classical_thermal_displacements_percent_of_harmonic": 17, "four_phonon_percent_of_heat_carrying_phonons_scattering": 14, "tunnelling_percent_of_conductivity": 54}, "structure": {"cell": {"a": 11.623}, "sites": [["Mn", "24c", 0.125, 0, 0.25], ["Al", "16a", 0, 0, 0], ["Si", "24d", 0.375, 0, 0.25], ["O", "96h", 0.0352, 0.0475, 0.6522]], "relaxed_in": "r²SCAN+U (U = 1.7 eV on Mn)", "starting_structure": "a measured one from the Crystallography Open Database"}, "ground_state": {"method": "r²SCAN+U", "program": "dft", "energy_above_hull_meV_per_atom": 0, "magnetic_order": "antiferromagnetic", "kind_of_order_is_decided_in_this_method": false}, "notes_on_the_results": {"notes": ["The forces are those of the antiferromagnetic state that was calculated, at 0 K. Its spins then have less symmetry than the crystal, so the fit averages the force constants over their domains, and misses the harmonic forces by 0.3%. Heat that the spins carry is left out, and so is their scattering of phonons. That scattering would lower the lattice's part, above all where the spins are disordered. In our test at 300 K, MnF₂, MnO and MnTe, and NiO and Fe₂O₃ with a U, came out at 0.7 to 1.4 times their measured conductivities, but Cr₂O₃ at 3.4 times.", "The conductivity would be 9% higher without four-phonon scattering, and unchanged in the relaxation-time approximation.", "Our own correction for the longest sound waves, which phono3py's mesh samples poorly, gives 9% of the conductivity.", "Tunnelling isn't calculated again for the mean values without four-phonon scattering, with one isotope of each element and in grains, but is held at 1.6 W/(m K).", "By the fitted force constants, the lowest optical mode at Γ is 104 cm⁻¹, with 85% of its kinetic energy on Mn; and the lowest mode of the waves that double the cell, at N, is 85 cm⁻¹, moving the atoms mostly across the wavevector, with 49% of its kinetic energy on Mn, 30% on O and 12% on Si.", "At 600 K its phonons are strongly damped. Heat then also shifts their frequencies, which is left out, and can change the value by a third or more.", "A separate calculation of its harmonic spectrum, by frozen waves, found no imaginary mode at its own wavevectors.", "The remaining notes are on the crystal's structure and ground state.", "The magnetic order is undecided, since the lowest states are too close to rank with confidence.", "The gap depends on the order: in r²SCAN+U and on the same k-points, another state, with a net moment of 5.0 μB per formula unit, has a gap that is 0.10 eV narrower."]}, "run_times": {"this_property": ["Drawing of randomly displaced supercells: 8 s on 4 vCPUs (AMD EPYC).", "r²SCAN+U single point, 18 runs (spin-polarised): from 1.7 min (320 atoms, 2 k-points) to 7.9 min (400 atoms, 4 k-points) on 16 vCPUs (AMD EPYC), summing to 56 min.", "PBEsol+U single point (80 atoms, 3×3×3 k-mesh, spin-polarised): 1.7 min on 4 vCPUs (Intel Xeon Platinum 8488C).", "PBEsol+U single point (80 atoms, 4×4×4 k-mesh, spin-polarised): 5 s on one H100 GPU.", "PBEsol+U relaxation (80 atoms, 3×3×3 k-mesh, spin-polarised, 5 steps): 79 s on 16 vCPUs (Intel Xeon).", "PBEsol+U single point with band energies (80 atoms, 4×4×4 k-mesh, bands at 14 k-points, spin-polarised): 5 s on one H100 GPU.", "PBEsol+U single point with band energies (80 atoms, 4×4×4 k-mesh, bands at 8 k-points, spin-polarised): 5.3 min on 4 vCPUs (Intel Xeon Platinum 8259CL).", "PBEsol+U DFPT permittivity and Born charges with their ground state (80 atoms, 16 k-points, 16-point k-mesh for the field's response in a reduced basis, spin-polarised): 15 min on 32 vCPUs (AMD EPYC).", "phono3py and FourPhonon, phonon Boltzmann transport with three-phonon scattering and randomly sampled four-phonon processes, after a fit of force constants to given forces (80 atoms, 125 three-phonon q-points): 17 min on 32 vCPUs (AMD EPYC).", "Together these used 33 vCPU-hours and 10 s of an H100."]}}